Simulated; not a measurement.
{"formula": "Rb4PoS", "space_group": "R-3m", "property": "refractive index and optical absorption", "method": {"name": "r²SCAN with spin–orbit coupling, by independent particles, with the shift that would give HSE06's gap without the coupling, and without excitons, local fields or phonons", "program": "dft", "known_error": "In our tests it missed 15 measured gaps of compounds of Tl, Pb or Bi by 0.4 eV on average, mostly too low, and eight refractive indices were 4% too high."}, "notes": ["Each transition is smeared by 0.1 eV, which limits how well an onset is placed.", "The remaining notes are on the crystal's structure and ground state.", "Nearly all the compounds of Po from which the hull is built are copies of like elements' compounds, so a missing competing phase is likelier than usual.", "Without spin–orbit coupling, the gap in r²SCAN+rVV10 of a compound of Pb, Bi or Po can be far wider than the real one, as it is in PbTe and Bi₂Te₃.", "With spin–orbit coupling a gap in r²SCAN+rVV10 is usually too narrow, so it needn't be nearer the real one than the gap without."], "caution": "Some of these results are doubtful; see the notes after them.", "values": {"refractive_index_at_long_wavelengths": 1.92, "electronic_permittivity": 3.7, "refractive_index_at_589_nm": 2.14, "refractive_index_at_589_nm_by_polarisation": {"across c": 2.11, "along c": 2.21}, "birefringence_at_long_wavelengths": 0.017, "birefringence_at_589_nm": 0.107, "abbe_number": null, "onset_of_direct_absorption_at_1_per_μm_eV": 1.88, "onset_above_band_gap_eV": 0.16, "onset_of_direct_absorption_at_10_per_μm_eV": 2.98, "direct_absorption_at_589_nm_per_μm": 1.8, "efficiency_of_an_ideal_solar_cell_0.5_μm_thick_by_direct_absorption_percent": 23.1}, "structure": {"cell": {"a": 5.781, "c": 28.379}, "sites": [["Rb", "6c", 0, 0, 0.1329], ["Rb", "6c", 0, 0, 0.3836], ["Po", "3a", 0, 0, 0], ["S", "3b", 0, 0, 0.5]], "relaxed_in": "r²SCAN+rVV10", "starting_structure": "a guess, made by putting other elements into another crystal's structure, with its cell estimated from like compounds, by learned potentials and a fit to DFT's volumes"}, "ground_state": {"method": "r²SCAN+rVV10", "program": "dft", "energy_above_hull_meV_per_atom": 30, "magnetic_order": "none"}, "notes_on_the_results": {"notes": ["Every transition is moved up by 0.34 eV, which without the coupling would make the least direct gap 2.27 eV, as in HSE06. The coupling narrows r²SCAN's least direct gap by 0.55 eV, to 1.38 eV, which the shift makes 1.72 eV. It narrows r²SCAN's band gap by 0.47 eV, and the same change turns the 2.19 eV in HSE06 into 1.72 eV.", "Some polarisation reaches 1 per μm at 1.80 eV, and at 2.12 eV all of them do, a spread of 0.32 eV. By axis, it is first reached at 1.80 eV across c and 2.12 eV along c.", "Up to 9 eV, the mean ε₂, smoothed by 0.1 eV, has peaks of 3.6 at 3.4 eV, 3.9 at 4.7 eV, 4.1 at 5.4 eV and 2.4 at 7.7 eV.", "Light of 589 nm lies above the direct gap, so the index there is the real part of a complex one, which we haven't tested and which can change fast with the wavelength. The mean index rises by 0.0859 from 656 to 486 nm, for an Abbe number of 13.3, which doesn't count, since the crystal absorbs at or near those wavelengths.", "Sunlight (AM1.5G) offers 21.8 mA/cm² above the band gap of 1.72 eV, of which a film 500 nm thick on a mirror, with no reflection at its front, absorbs 17.7. With only the radiative loss of a perfect absorber with that gap, a film's efficiency would be 23.1%.", "Without the coupling, by the same functional and shift, absorption would reach 1 per μm at 2.37 eV, which is 0.18 eV above its band gap of 2.19 eV; the spread between polarisations would be 0.36 eV; the index at 589 nm would be 2.05; a film's efficiency would be 13.6%."]}, "run_times": {"this_property": ["r²SCAN single point, 2 runs (6 atoms): 7 s (32 k-points) and 18 s (196 k-points) on 4 vCPUs (Intel Xeon).", "r²SCAN single point with band energies, 2 runs (6 atoms, 32 k-points): 12 s (bands at 19 k-points) and 16 s (bands at 40 k-points) on 4 vCPUs (Intel Xeon).", "HSE06 single point (6 atoms, 32 k-points): 17 s on 16 vCPUs (Intel Xeon).", "r²SCAN+SOC single point with band energies (6 atoms, 32 k-points, with a search for the band edges over many further k-points): 39 s on 16 vCPUs (Intel Xeon).", "r²SCAN+SOC single point with independent-particle optics (6 atoms, 64 k-points, 4,096-point k-mesh for the optics, 92 empty bands): 17 min on 16 vCPUs (Intel Xeon).", "r²SCAN single point with independent-particle optics (6 atoms, 64 k-points, 4,096-point k-mesh for the optics, 46 empty bands): 1.8 min on 16 vCPUs (Intel Xeon).", "r²SCAN single point with independent-particle optics (6 atoms, 64 k-points, 46 empty bands, k·p interpolation between the k-points): 91 s on 4 vCPUs (Intel Xeon).", "Together these used 5.4 vCPU-hours."]}}